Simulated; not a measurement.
{"formula": "Y3RuAl3Sn2", "space_group": "P-62m", "property": "electric field gradients and quadrupole couplings", "method": {"name": "r²SCAN", "program": "dft", "known_error": "In our tests on 74 crystals, 83 quadrupole couplings of various elements lay typically 10% from the measured ones, and within 25% four times in five, though small ones can be far off."}, "notes": ["The gradients are for atoms at rest. Vzz is the tensor's principal value of largest size. A coupling is the size of eQVzz/h, for the isotope's tabulated quadrupole moment Q (Stone, IAEA, INDC(NDS)-0833, 2021).", "Spin–orbit coupling is left out, which can move the gradients at and beside Sn. In our tests it moved some heavy elements' by next to nothing, and Bi's in Bi₂Se₃ by over half."], "caution": "Some of these results are doubtful; see the notes after them.", "values": {"sites": {"Y": {"Vzz_1e21_V_per_m2": 2.8, "asymmetry": 0.59}, "Ru": {"Vzz_1e21_V_per_m2": 0.08, "asymmetry": 0.0, "isotope": "101Ru", "quadrupole_coupling_size_MHz": 0.936, "highest_NQR_line_MHz": 0.281}, "Al": {"Vzz_1e21_V_per_m2": -3.58, "asymmetry": 0.13, "Vzz_axis": "along c", "isotope": "27Al", "quadrupole_coupling_size_MHz": 12.7, "highest_NQR_line_MHz": 3.79}, "Sn": {"Vzz_1e21_V_per_m2": -12.5, "asymmetry": 0.0}}}, "structure": {"cell": {"a": 7.233, "c": 4.362}, "sites": [["Y", "3f", 0.3967, 0, 0], ["Ru", "1a", 0, 0, 0], ["Al", "3g", 0.7843, 0, 0.5], ["Sn", "2d", "1/3", "2/3", 0.5]], "relaxed_in": "r²SCAN", "starting_structure": "a calculated one from the Alexandria database"}, "ground_state": {"method": "r²SCAN", "program": "dft", "energy_above_hull_meV_per_atom": 51, "magnetic_order": "none"}, "notes_on_the_results": {"notes": ["By Löwdin's projections, Al's p orbital along the axis of Vzz holds 0.94 electrons, and the two across it 0.66 each on average. These counts move charge from anions to cations, so they compare only between sites with like neighbours, and to about 0.03 electron. In our tests such counts followed large changes of a gradient, but not always those of about 10%.", "At Y, Ru and Sn, a coarser mesh of k-points may change the gradient by up to a quarter, or by 0.04 × 10²¹ V/m² where it is small."]}, "run_times": {"this_property": ["r²SCAN single point with electric field gradients (9 atoms, 2,736 k-points): 16 s on 16 vCPUs (AMD EPYC).", "r²SCAN single point with electric field gradients (9 atoms, 1,215 k-points): 28 s on 4 vCPUs (AMD EPYC).", "r²SCAN single point (9 atoms, 588 k-points): 25 s on 4 vCPUs (AMD EPYC).", "Together these used 7.8 vCPU-minutes."]}}